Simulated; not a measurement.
{"step": "CHCHC* → CHC* + CH*", "face": "Mo(321)", "about": "Part of a network of reactions for the thermal atomic layer deposition of Mo on itself. The slab was cut from the crystal at rev-vdW-DF2's lattice (a = 3.149 Å), and is 8.2 Å thick, with its lowest 45% of atoms held. It has narrow (110) terraces, between close-packed steps. In rev-vdW-DF2's tests of this slab with Cl, CO and an adatom, a finer k-mesh than the energies' moved an energy of adsorption by up to 0.02 eV (0.9%), a wider cell (where the site was the same) by 0.010 eV (0.5%), and more held layers by 0.007 eV (0.4%), where the percentages are of those energies' mean size.", "method": "Plane-wave PAW DFT in our DFT code. rev-vdW-DF2 made the structures and vibrations, from starts that learned potentials proposed, and r²SCAN+rVV10, optB88-vdW and RPBE are single points on those structures. optB88-vdW is close kin to rev-vdW-DF2, so their agreement shows little, and RPBE has no dispersion, so it binds large fragments too weakly. A star marks what is adsorbed. Each fragment is alone in its cell on a clean face, where a film that grows is crowded and rough. Energies are electronic, with no zero-point energy unless they say so. The slab is Mo66, with its lowest 30 atoms held, in a cell of 1.11 nm² by 22.5 Å, with a dipole correction. Its k-mesh is 2×2 shifted for structures and 3×3 for energies, which are extrapolated from a Gaussian smearing of 0.2 eV. Each energy had a search for lower electronic states. rev-vdW-DF2's also tested for a magnet, and the other methods have spin only where it found one. Wavenumbers are with the slab held still, so by the reduced mass the stretch of a bond to one of its atoms is too low, by up to about half where that atom is much the lighter. Reactants and products are each at their lowest found, and apart, from runs that aren't among those timed here. Atoms count as bonded within 1.22 times the sum of their covalent radii plus 0.1 Å, and hollows of different stacking aren't told apart.", "search": "The learned potential PET-MAD began 18 scans and 40 guesses with the bonds half made, and refined the lowest, which it also tried at 24 other places. Another learned potential climbed from 32 copies of the lowest tops. DFT tried 2 of the lowest paths, and a lower one may exist. Moves between sites and conformers are taken to be faster than the step. One calculator jumped between all these structures, which is the likely cause of any warning on its trajectory's energy.", "known_errors": ["Against 15 barriers of small molecules on Ru, Rh, Ir and NiAl, derived from measurements (three are those of functionals that match molecular beams, one of them RPBE), the mean absolute error was 0.41 eV (46% of the mean size) in rev-vdW-DF2, 0.50 (55%) in r²SCAN+rVV10, 0.35 (39%) in optB88-vdW and 0.16 (18%) in RPBE. On average rev-vdW-DF2 put the 7 from the gas 0.56 eV (77%) too low, the 5 splittings on the surface 0.29 eV (31%) too low and the 3 recombinations 0.28 eV (22%) too high. In rev-vdW-DF2, 29 differences between them of over 0.2 eV (0.87 on average) were 58% off, and 86% had the right sign. So rev-vdW-DF2 missed our pass mark (0.2 eV and 25%, with differences under 50% off and 85% right in sign). RPBE met it. Trends between faces are barely tested. No measured case had a halogen, a precursor or a large ligand, or was on Mo or a silicide.", "A random 162 steps were searched again on PET-MAD alone, about three times as hard and from another seed. In rev-vdW-DF2 its top was over 0.1 eV lower (about 14% of a typical barrier) in 24, and that much higher in 11. Only 10 of the lower ones were converged saddles that lead to the products, and those were at most 0.5 eV lower.", "As a test of the program alone, VASP made r²SCAN+rVV10 single points on the same structures for 1099 steps of smaller fragments without spin. Its barriers differed from our DFT code's by a mean 0.004 eV (0.6% of their mean size), and by at most 0.03."], "outcome": "The top is a saddle that was converged on DFT's forces, with a negative curvature along its mode. DFT relaxations from its two sides gave the structures before and after it. Those could stop at 0.05 eV/Å, so either may be a shelf and no true minimum.", "top_above_the_reactants_eV": {"rev-vdW-DF2": 0.89, "r²SCAN+rVV10": 0.95, "optB88-vdW": 1.05, "RPBE": 1.14, "range": "0.25 eV, 25% of their mean size (0.16 eV without RPBE)"}, "reaction_energy_eV": {"rev-vdW-DF2": -0.34, "r²SCAN+rVV10": -0.42, "optB88-vdW": -0.24, "RPBE": -0.14, "range": "0.28 eV, 98% of their mean size (0.18 eV without RPBE)", "signs": "agree"}, "rates": {"about": "By transition-state theory, at kT/h over the highest in free energy of the top and the two sides, with no tunnelling, diffusion or count of equivalent paths. Where two fragments meet, a constant is per site, and is to be multiplied by both coverages. The adsorbate's atoms vibrate harmonically on a rigid slab, with imaginary modes and those under 50 cm⁻¹ raised to that, which understates the entropy of what is loosely bound.", "°C": [200, 300, 400], "forward": {"rev-vdW-DF2_zero_point_change_to_the_top_eV": -0.11, "rev-vdW-DF2_prefactor_over_the_top_at_300_°C_per_s": "9.4e+12", "log10_rate_constant_per_s": {"rev-vdW-DF2": [4.5, 6.1, 7.2], "r²SCAN+rVV10": [3.9, 5.5, 6.7], "optB88-vdW": [2.9, 4.7, 6.0], "RPBE": [2.0, 3.9, 5.4], "range": [2.5, 2.2, 1.8], "range_without_RPBE": [1.6, 1.4, 1.2]}}, "backward": {"rev-vdW-DF2_zero_point_change_to_the_top_eV": 0.01, "rev-vdW-DF2_prefactor_over_the_top_at_300_°C_per_s": "5.3e+12", "log10_rate_constant_per_s": {"rev-vdW-DF2": [-0.6, 1.7, 3.4], "r²SCAN+rVV10": [-2.0, 0.6, 2.4], "optB88-vdW": [-1.1, 1.3, 3.0], "RPBE": [-1.0, 1.4, 3.1], "range": [1.4, 1.1, 1.0], "range_without_RPBE": [1.4, 1.1, 1.0]}}}, "in_rev-vdW-DF2": {"apart": {"CHCHC*": "C to 4 Mo; C to 1 Mo; C to 2 Mo", "CH*": "C to 4 Mo", "CHC*": "C to 4 Mo; C to 3 Mo"}, "along_the_path": {"before": {"eV_against_the_top_on_the_structures_mesh": -0.3, "parting_C2–C4_Å": 1.47, "bonded": "C to 4 Mo; C to 2 Mo; C to 3 Mo"}, "top": {"eV_against_the_top_on_the_structures_mesh": 0.0, "parting_C2–C4_Å": 1.87, "bonded": "C to 4 Mo (×2); C to 3 Mo"}, "after": {"eV_against_the_top_on_the_structures_mesh": -0.86, "parting_C2–C4_Å": 2.98, "bonded": "C to 4 Mo (×2); C to 3 Mo"}}, "at_the_top": {"bonds_to_the_slab_Å": {"C1–Mo(s)": [2.15, 2.16, 2.22, 2.23], "C2–Mo(s)": [2.23, 2.33, 2.52], "C4–Mo(s)": [2.19, 2.22, 2.29, 2.32]}, "own_bonds_Å": {"C1–C2": 1.46, "C2–H3": 1.1, "C2–C4": 1.87, "C4–H5": 1.11}, "bader_charge_e": -2.04, "bader_charges_e": {"C1": -0.89, "C2": -0.4, "H3": 0.06, "C4": -0.87, "H5": 0.06}, "work_function_eV": {"clean": 4.45, "with_it": 4.32}, "d_band_centre_of_the_bonded_atoms_when_clean_eV": -0.2, "largest_move_of_a_slab_atom_Å": 0.18, "wavenumbers_cm-1": "386i 250 344 373 404 418 448 475 547 838 881 1033 1085 2898 2953", "structure_Å": "C1 0.00 0.00 0.14; C2 -1.20 0.23 0.93; H3 -1.08 0.49 1.99; C4 -2.00 1.79 0.28; H5 -1.83 2.40 1.18; Mo(s) -1.26 0.75 -1.53; Mo(s) 0.76 -1.20 -1.48; Mo(s) 1.57 1.24 -0.65; Mo(s) -1.31 -1.80 0.01; Mo(s) -3.36 0.08 0.07; Mo(s) -3.32 2.61 -1.41; Mo(s) -0.45 3.21 -0.70"}}, "run_times": ["a search for a fragment's poses with the learned potential PET-MAD (71 atoms): 507 s on 16 vCPUs (Intel Xeon).", "a search for a step's saddles with the learned potential PET-MAD (71 atoms): 505 s on 16 vCPUs (AMD EPYC).", "rev-vdW-DF2 search for a saddle and its ends in our DFT code, with the learned potential PET-MAD choosing the steps (71 atoms): 670 s on 16 vCPUs (AMD EPYC).", "rev-vdW-DF2 relaxation of a slab in our DFT code (66 atoms): 29 s on 16 vCPUs (AMD EPYC).", "rev-vdW-DF2 single point on a slab in our DFT code, with a search for lower electronic states, 3 runs (66 to 71 atoms): 15 to 270 s each on 16 vCPUs (AMD EPYC).", "r²SCAN+rVV10 single point on a slab in our DFT code, with a search for lower electronic states, 2 runs (66 to 71 atoms): 109 to 265 s each on 16 vCPUs (AMD EPYC, Intel Xeon).", "optB88-vdW single point on a slab in our DFT code, with a search for lower electronic states, 2 runs (66 to 71 atoms): 31 to 105 s each on 16 vCPUs (AMD EPYC, Intel Xeon).", "RPBE single point on a slab in our DFT code, with a search for lower electronic states, 2 runs (66 to 71 atoms): 29 to 38 s each on 16 vCPUs (AMD EPYC).", "searches for saddles and their ends with a learned potential, and not DFT (71 atoms): 11 s on one shared H100.", "rev-vdW-DF2 force constants of an adsorbate by finite differences in our DFT code (71 atoms): 829 s on 16 vCPUs (Intel Xeon)."]}